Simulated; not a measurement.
{"formula": "Ba2SrIn2Bi4", "space_group": "C2/m", "property": "orbital make-up of the electronic states", "method": {"name": "r²SCAN+rVV10, with Löwdin's projections of the states", "program": "our DFT code", "known_error": "In our tests on 61 crystals, our DFT code and VASP agreed within 0.05 eV on a centre and 1 point on a share nine times in ten, but another choice of orbitals often changes a share by 10 to 60% of itself, and typically moves a centre by 0.1 eV, or by 0.3 for an early metal's d and 0.7 for a metal's p."}, "notes": ["Our DFT code projects the states on free atoms' orbitals, made orthogonal by Löwdin's method, and our own script averages over energy, so counts and shares are approximate.", "A shell's centre is the mean energy of the middle 80% of its filled states, over all its element's atoms, and its marks are the means around their 10% and 90% points. Its count includes its share of the bonds, so a formally empty shell has one too.", "Energies are from the Fermi level, and states are counted down to −17 eV. A shell may have gaps between its marks, so its centre is a mean and needn't be a level. Weight in a distant band can pull a mark far out, and the centre too.", "Densities of states are of both spins, and are converged to about 5%, except beside narrow peaks and in dips. Those at the Fermi level are averaged over about 0.1 eV, so beside a steep edge they take in its tail.", "The rest of the states lies in shells that aren't named, such as most elements' outer s, or in no orbital, as between the atoms. Most metals' empty p shells aren't projected on, so their neighbours' counts and shares take in part of that weight.", "The empty d shells of Ba and Sr are projected on for the shares, and not for the counts.", "The d shells of Ba and Sr are wide enough to take in part of the neighbours' states, so their weight at the Fermi level can be too high.", "These states are calculated without spin–orbit coupling, which would split Ba 5p, Bi 6p and In 5p."], "values": {"filled_shells": {"Ba 5p": {"electrons_per_atom": 6.0, "centre_eV": -14.58, "lower_mark_eV": -14.7, "upper_mark_eV": -14.4}, "In 5s": {"electrons_per_atom": 1.3, "centre_eV": -5.61, "lower_mark_eV": -9.0, "upper_mark_eV": -1.9}, "In 5p": {"electrons_per_atom": 1.9, "centre_eV": null, "lower_mark_eV": null, "upper_mark_eV": -1.3}, "Bi 6s": {"electrons_per_atom": 1.8, "centre_eV": -11.07, "lower_mark_eV": -11.7, "upper_mark_eV": -8.1}, "Bi 6p": {"electrons_per_atom": 4.0, "centre_eV": -2.44, "lower_mark_eV": -4.9, "upper_mark_eV": -1.1}}, "states_at_the_fermi_level_per_eV_per_atom": 0.2, "mean_states_per_eV_per_atom_in_ranges_from_the_fermi_level": {"−1.5 to 0 eV": 0.3, "−0.3 to 0 eV": 0.19, "0 to 0.3 eV": 0.26, "0 to 1.5 eV": 0.55}, "shares_at_the_fermi_level_percent": {"Bi 6p": 43, "In 5s": 16, "Ba 5d": 13, "In 5p": 12, "Sr 4d": 5, "Bi 6s": 5, "the rest": 6}, "states_at_the_fermi_level_per_eV_per_atom_of_its_element": {"Ba 5d": 0.12, "Sr 4d": 0.094, "In 5s": 0.14, "In 5p": 0.11, "Bi 6s": 0.02, "Bi 6p": 0.19}}, "structure": {"cell": {"a": 17.301, "b": 5.227, "c": 7.636, "beta": 110.44}, "sites": [["Ba", "4i", 0.1333, 0, 0.6023], ["Sr", "2a", 0, 0, 0], ["In", "4i", 0.3359, 0, 0.9975], ["Bi", "4i", 0.2102, 0, 0.209], ["Bi", "4i", 0.4952, 0, 0.7144]], "relaxed_in": "r²SCAN+rVV10", "starting_structure": "a calculated one from the Alexandria database"}, "ground_state": {"method": "r²SCAN+rVV10", "program": "our DFT code", "energy_above_hull_meV_per_atom": 0, "magnetic_order": "none"}, "notes_on_the_results": {"notes": ["Part of In 5p lies far down, among the s bands, which pull its lower mark down to −11.3 eV, and can pull its centre too, which comes out at −3.93 eV, so neither is given as a value.", "Within 1.5 eV of the Fermi level the density of states, per eV and atom and averaged over about 0.1 eV, is highest (0.95) at the upper end of that range. Within 1.5 eV of the Fermi level it is lowest (0.19) at −0.25 eV.", "The remaining notes are on the crystal's structure and ground state.", "Spin–orbit coupling takes the ground state's density of states at the Fermi level from 0.20 to 0.24 per eV per atom."]}, "run_times": {"this_property": ["Our DFT code, r²SCAN+rVV10 single point with density of states, 2 runs (9 atoms, 245 k-points, 1,521-point k-mesh for the density of states): 67 to 76 s each on 16 vCPUs (AMD EPYC).", "Of these, the runs added for the analysis of the shells (methods run: r²SCAN+rVV10) used 18 vCPU-minutes.", "Of these, the runs added for the analysis of the Fermi level (methods run: r²SCAN+rVV10) used 20 vCPU-minutes.", "A calculation may also rest on runs that weren't added for it."]}}